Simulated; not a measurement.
{"formula": "Mn3Pt", "space_group": "P-4m2", "property": "Raman spectrum", "method": {"name": "harmonic modes at Γ, from force constants by displacements in r²SCAN", "program": "The DFT code, with our own scripts for the modes and their symmetries", "known_error": "In our tests on 8 metals, half of 23 measured Raman lines were met within 2.1%, but three were 13 to 15% off."}, "notes": ["The lines' areas aren't calculated.", "Scattering by magnons is left out.", "The k-points can move a metal's low modes far: in our tests a denser mesh raised one by half in one metal, and made a large imaginary one real in another.", "The values leave out spin–orbit coupling.", "The remaining notes are on the crystal's structure and ground state.", "A real form can lie above another if it is made at high pressure or temperature. DFT can also misrank two forms, as r²SCAN puts rutile above anatase, and hcp Co above bcc.", "r²SCAN can give a metal moments that are too large, or that the real one lacks, and can choose the wrong order.", "r²SCAN's large moments on Mn made several metals' volumes over 5% too large in our tests."], "caution": "Some of these results are doubtful; see the notes after them.", "structure": {"cell": {"a": 3.807, "c": 4.022}, "sites": [["Mn", "1a", 0, 0, 0], ["Mn", "2g", 0, 0.5, 0.482], ["Pt", "1b", 0.5, 0.5, 0]], "relaxed_in": "r²SCAN", "starting_structure": "a measured one from the Crystallography Open Database"}, "values": {"lines_allowed_by_symmetry": 6, "strongest_line_cm-1": null, "strongest_line_percent_of_area": null, "strongest_line_efficiency_1e-9_per_cm_per_sr": null, "total_efficiency_1e-9_per_cm_per_sr": null, "lines": [{"frequency_cm-1": 148, "symmetry": "B2", "kinetic_energy_and_motion": "Mn 57%, Pt 43%"}, {"frequency_cm-1": 151, "symmetry": "E", "kinetic_energy_and_motion": "Mn 59%, Pt 41%"}, {"frequency_cm-1": 182, "symmetry": "E", "kinetic_energy_and_motion": "Mn 99%"}, {"frequency_cm-1": 193, "symmetry": "A1", "kinetic_energy_and_motion": "Mn 100%"}, {"frequency_cm-1": 242, "symmetry": "E", "kinetic_energy_and_motion": "Mn 95%"}, {"frequency_cm-1": 253, "symmetry": "B2", "kinetic_energy_and_motion": "Mn 97%"}], "optical_modes_by_where_symmetry_allows_them": {"Raman": "A1", "Raman and infrared": "2B2 + 3E"}}, "ground_state": {"method": "r²SCAN", "program": "dft", "energy_above_hull_meV_per_atom": 12, "magnetic_order": "antiferromagnetic"}, "notes_on_the_results": {"notes": ["In r²SCAN the crystal has no gap, so any laser would be in resonance.", "A separate calculation of its harmonic spectrum, by frozen waves, found no imaginary mode at its own wavevectors.", "The remaining notes are on the crystal's structure and ground state.", "The crystal's relaxation began in space group Pm-3m with 4 atoms in the primitive cell, and didn't keep that symmetry.", "The crystal lies 12 meV per atom above another structure of this formula, one built by analogy with a form of Ni₃Pt, in space group I4/mmm."]}, "run_times": {"this_property": ["r²SCAN finite-difference Γ-point phonons with their ground state (8 atoms, 726 k-points, spin-polarised): 7.5 min on 16 vCPUs (AMD EPYC)."]}}